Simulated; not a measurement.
{"formula": "V6W5Ru", "space_group": "Immm", "property": "electric field gradients and quadrupole couplings", "method": {"name": "r²SCAN", "program": "dft", "known_error": "In our tests on 74 crystals, 83 quadrupole couplings of various elements lay typically 10% from the measured ones, and within 25% four times in five, though small ones can be far off."}, "notes": ["The gradients are for atoms at rest. Vzz is the tensor's principal value of largest size. A coupling is the size of eQVzz/h, for the isotope's tabulated quadrupole moment Q (Stone, IAEA, INDC(NDS)-0833, 2021). A site's number counts its element's sites in the structure's order.", "Spin–orbit coupling is left out, which can move the gradients at and beside W. In our tests it moved some heavy elements' by next to nothing, and Bi's in Bi₂Se₃ by over half.", "We haven't compared a gradient at W1, W2 and W3 with measurement, so the known error doesn't cover it."], "caution": "Some of these results are doubtful; see the notes after them.", "structure": {"cell": {"a": 4.319, "b": 6.107, "c": 12.944}, "sites": [["V", "4g", 0, 0.2511, 0], ["V", "8l", 0, 0.2493, 0.3342], ["W", "2b", 0, 0.5, 0.5], ["W", "4i", 0, 0, 0.1663], ["W", "4j", 0.5, 0, 0.3336], ["Ru", "2c", 0.5, 0.5, 0]], "relaxed_in": "r²SCAN", "starting_structure": "a calculated one from the Alexandria database"}, "values": {"sites": {"V1": {"Vzz_1e21_V_per_m2": -0.83, "asymmetry": 0.76, "Vzz_axis": "along c", "isotope": "51V", "quadrupole_coupling_size_MHz": 1.04, "highest_NQR_line_MHz": 0.209}, "V2": {"Vzz_1e21_V_per_m2": 0.68, "asymmetry": 0.03, "Vzz_axis": "along its bonds to Ru and W", "isotope": "51V", "quadrupole_coupling_size_MHz": 0.859, "highest_NQR_line_MHz": 0.184}, "W1": {"Vzz_1e21_V_per_m2": 13.4, "asymmetry": 0.16}, "W2": {"Vzz_1e21_V_per_m2": 0.45, "asymmetry": 0.37}, "W3": {"Vzz_1e21_V_per_m2": -7.1, "asymmetry": 0.04}, "Ru": {"Vzz_1e21_V_per_m2": null}}}, "ground_state": {"method": "r²SCAN", "program": "dft", "energy_above_hull_meV_per_atom": 18, "magnetic_order": "none"}, "notes_on_the_results": {"notes": ["In 10²¹ V/m², Vzz comes out as +0.37 (asymmetry 0.28) at Ru. That isn't given as a value, since it changes much with the k-points.", "At V1, a coarser mesh of k-points changes the gradient by 9%.", "At V2, a coarser mesh of k-points changes the gradient by 12%.", "By Löwdin's projections, V1's d orbitals hold 3.93 electrons, and dxy + dx²−y² − (dxz + dyz)/2 − dz² is −0.11, with z along the axis of Vzz; V2's d orbitals hold 3.95 electrons, and dxy + dx²−y² − (dxz + dyz)/2 − dz² is +0.10, with z along the axis of Vzz. These counts move charge from anions to cations, so they compare only between sites with like neighbours, and to about 0.03 electron. A positive imbalance makes Vzz more positive, but uneven p orbitals, which aren't counted, often outweigh it.", "At W1, W2 and W3, a coarser mesh of k-points may change the gradient by up to a quarter, or by 0.04 × 10²¹ V/m² where it is small."]}, "run_times": {"this_property": ["r²SCAN single point with electric field gradients, 2 runs (12 atoms): 11 s (540 k-points) and 15 s (1,125 k-points) on 16 vCPUs (AMD EPYC).", "r²SCAN single point (12 atoms, 540 k-points): 14 s on 16 vCPUs (AMD EPYC).", "Together these used 11 vCPU-minutes."]}}